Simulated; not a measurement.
{"formula": "RbGeI3", "space_group": "P2_12_12_1", "property": "Bader charges", "method": {"name": "r²SCAN+rVV10, with Bader's analysis of the density", "program": "our DFT code", "known_error": "In our tests on over 100 crystals, our DFT code's and VASP's mean charges of an element differed by 0.01 e in the median, and by about 0.3 e at most, in perchlorates, where our DFT code's match a calculation with all the electrons."}, "notes": ["Sites are numbered by element in the order of the structure's list, and are given only where an element's atoms differ by 0.05 e or more.", "A Bader charge is not an oxidation state: in a salt it's usually smaller, and in an alloy it also counts how the atoms share the space.", "Our own script averages the atoms' charges, and gives any maximum of the density on a bond between two like atoms of a non-metal or metalloid to those atoms.", "The values leave out spin–orbit coupling.", "The remaining notes are on the crystal's structure and ground state.", "The gap of a halide in r²SCAN+rVV10 is typically 25 to 35% too narrow, by our tests.", "With spin–orbit coupling a gap in r²SCAN+rVV10 is usually too narrow, so it needn't be nearer the real one than the gap without."], "caution": "The crystal's structure or ground state is in some doubt; see the notes after the results.", "structure": {"cell": {"a": 4.482, "b": 10.151, "c": 16.785}, "sites": [["Rb", "4a", 0.0046, 0.1717, 0.3295], ["Ge", "4a", 0.0304, 0.4088, 0.9383], ["I", "4a", 0.0081, 0.7751, 0.3874], ["I", "4a", 0.0068, 0.5412, 0.7899], ["I", "4a", 0.0119, 0.417, 0.5014]], "relaxed_in": "r²SCAN+rVV10", "starting_structure": "a calculated one from the Materials Project"}, "values": {"mean_charges_e": {"Rb": 0.83, "Ge": 0.77, "I": -0.53}, "charges_of_unlike_sites_e": {"I1": -0.47, "I2": -0.59, "I3": -0.54}, "mean_basin_volumes_Å3": {"Rb": 29.0, "Ge": 20.0, "I": 47.3}}, "ground_state": {"method": "r²SCAN+rVV10", "program": "our DFT code", "energy_above_hull_meV_per_atom": 0, "magnetic_order": "none"}, "notes_on_the_results": {"notes": ["The remaining notes are on the crystal's structure and ground state.", "The ground state's band edges weren't searched for again with spin–orbit coupling, so its gap with that may be too wide."]}, "run_times": {"this_property": ["Our DFT code, r²SCAN+rVV10 single point with Bader charges (20 atoms, 60 k-points): 40 s on 16 vCPUs (AMD EPYC)."]}}